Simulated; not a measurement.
{"formula": "RbBrF2", "space_group": "R-3m", "property": "refractive index and optical absorption", "method": {"name": "r²SCAN by independent particles, moved to HSE06's gap, without excitons, local fields, phonons or spin–orbit coupling", "program": "dft", "known_error": "In our tests on 54 crystals with direct gaps over 1.2 eV, it missed the refractive index measured below the gap by 3% on average, while Abbe numbers were about a quarter too high, and absorption near the edge was often only half the measured."}, "notes": ["Local fields, which are strong in a molecule or a molecular ion, would lower the index most along its bonds, and can halve the birefringence.", "The onsets rest on HSE06's gap, which is too narrow in such halides, and leave out excitons, which lower a real edge and so take back part of that error. In our tests on five, that gap lay from 1.5 eV under the measured edge of absorption to 0.3 above it.", "Coordinates of k are in the reciprocal axes of the conventional cell.", "The remaining notes are on the crystal's structure and ground state.", "The gap of a halide in r²SCAN is typically 25 to 35% too narrow, by our tests."], "caution": "Some of these results are doubtful; see the notes after them.", "structure": {"cell": {"a": 4.617, "c": 17.557}, "sites": [["Rb", "3a", 0, 0, 0], ["Br", "3b", 0, 0, 0.5], ["F", "6c", 0, 0, 0.3874]], "relaxed_in": "r²SCAN", "starting_structure": "a calculated one from the Open Quantum Materials Database"}, "values": {"refractive_index_at_long_wavelengths": 1.51, "electronic_permittivity": 2.28, "refractive_index_at_589_nm": 1.53, "refractive_index_at_589_nm_by_polarisation": {"across c": 1.41, "along c": 1.74}, "birefringence_at_long_wavelengths": 0.307, "birefringence_at_589_nm": 0.332, "abbe_number": 41, "onset_of_direct_absorption_at_1_per_μm_eV": 6.9, "onset_above_band_gap_eV": 2.29, "onset_of_direct_absorption_at_10_per_μm_eV": 7.0, "direct_absorption_at_589_nm_per_μm": 0, "efficiency_of_an_ideal_solar_cell_0.5_μm_thick_by_direct_absorption_percent": 0.0}, "ground_state": {"method": "r²SCAN", "program": "dft", "energy_above_hull_meV_per_atom": 0, "magnetic_order": "none"}, "notes_on_the_results": {"notes": ["Every transition is moved up by 1.19 eV, which makes the least direct gap 4.71 eV, as in HSE06. The band gap in HSE06 is 4.61 eV, and without phonons nothing is absorbed between the two.", "The transition across r²SCAN's least direct gap, at the zone-boundary point k = (0, 0, 1.5), is forbidden or nearly so: its Kane energy 2|p|²/m is under 0.01 eV. The first transition at that point whose mean Kane energy is 1 eV or more lies 2.23 eV higher.", "Direct absorption that is under 1 per μm, but can still matter in a thick piece, begins at the least direct gap of 4.71 eV.", "Some polarisation reaches 1 per μm at 5.71 eV, but from 5.79 to 6.85 eV none does, and only at 6.92 eV do they all. By axis, it is first reached at 6.85 eV across c and 5.71 eV along c. In between, the strongest absorption falls back to 0.00 per μm, at 5.97 eV.", "Up to 12 eV, the mean ε₂, smoothed by 0.1 eV, has peaks of 12 at 7.6 eV, 0.78 at 8.7 eV and 1.0 at 10.2 eV.", "Spin–orbit coupling, which is left out, narrows the least direct gap by 0.16 eV, and may move the onsets by as much.", "A weaker band lies below the main absorption, and the onset at 1 per μm may be either's."]}, "run_times": {"this_property": ["HSE06 single point (4 atoms, 4×4×4 k-mesh): 4 s on 16 vCPUs (Intel Xeon).", "r²SCAN single point with independent-particle optics (4 atoms, 196 k-points, 36 bands, k·p interpolation between the k-points): 16 s on 4 vCPUs (AMD EPYC).", "r²SCAN single point with independent-particle optics (4 atoms, 196 k-points, 1 k-point for the optics, 11 empty bands): 4 s on 4 vCPUs (AMD EPYC).", "Together these used 2.4 vCPU-minutes."]}}